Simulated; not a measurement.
{"material": "amorphous Si₅₅Y₃₆Ca₉ oxide", "nominal_atomic_percent": {"Ca": 3.3, "O": 63.37, "Si": 20.15, "Y": 13.19}, "how_its_cells_were_made": "The learned potential PET-MAD-S 1.6 cooled 6 melts of about 99 atoms (starting temperature 3900 to 4200 K) at 86 to 93 K/ps, with its pressure corrected to DFT's, to 45% of their starting temperature, and then to 300 K in a few ps. VASP, in r²SCAN+rVV10 without spin, then relaxed each glass's atoms and volume at 0 K. Springs kept the hot anions from pairing. So fast a quench leaves more disorder than a real glass has, and the composition may really crystallise or unmix.", "cell": "Number 3 of 6. One cell's values scatter about the glass's.", "atoms_in_the_cell": {"Ca": 3, "O": 64, "Si": 20, "Y": 14}, "structure": {"method": "A learned potential's quench, last relaxed in r²SCAN+rVV10 by our DFT code.", "cubic_cell_side_angstrom": 11.052, "positions_angstrom": {"Ca": [[1.79, 3.29, 2.86], [9.59, 5.44, 7.5], [10.0, 10.65, 0.12]], "O": [[9.39, 6.12, 4.62], [10.34, 3.56, 8.91], [0.7, 4.43, 6.48], [1.25, 0.01, 0.51], [4.41, 0.55, 0.67], [4.79, 8.0, 8.83], [0.72, 5.19, 1.62], [2.44, 7.27, 1.69], [4.64, 7.14, 4.24], [10.06, 9.81, 6.71], [3.4, 9.2, 0.46], [6.07, 1.52, 9.29], [3.91, 1.59, 6.86], [2.31, 4.17, 8.4], [6.04, 6.18, 10.19], [2.14, 6.94, 9.92], [9.07, 7.65, 7.73], [8.11, 3.87, 5.33], [7.32, 5.76, 8.03], [10.83, 2.43, 3.33], [4.19, 10.51, 9.29], [9.18, 6.92, 2.14], [10.97, 6.06, 9.22], [0.46, 7.2, 3.39], [8.26, 4.48, 2.78], [5.11, 4.2, 8.38], [0.35, 8.68, 8.68], [6.33, 7.84, 2.24], [2.48, 9.05, 4.19], [5.63, 5.17, 1.64], [9.7, 0.33, 2.38], [6.33, 9.78, 7.89], [6.54, 10.48, 2.49], [7.41, 1.24, 6.13], [8.37, 1.84, 9.88], [3.35, 5.45, 6.15], [9.38, 3.83, 0.34], [5.12, 3.06, 10.96], [6.79, 6.01, 4.25], [8.99, 9.85, 9.14], [1.26, 0.21, 3.42], [9.87, 1.26, 7.46], [10.0, 0.47, 4.87], [3.78, 9.45, 6.79], [7.12, 2.06, 0.96], [8.3, 9.24, 1.1], [9.52, 8.81, 3.95], [5.91, 9.41, 0.06], [1.78, 2.77, 0.61], [6.79, 8.73, 4.71], [1.05, 0.6, 6.41], [10.78, 8.62, 0.8], [3.09, 3.06, 4.83], [3.4, 4.97, 0.26], [4.15, 3.29, 2.36], [2.42, 5.43, 3.58], [7.41, 1.84, 3.67], [7.21, 3.99, 10.0], [8.58, 7.15, 10.74], [5.66, 3.09, 5.24], [1.62, 6.76, 7.36], [10.68, 1.7, 10.71], [4.49, 0.89, 4.37], [1.9, 1.6, 9.36]], "Si": [[6.71, 9.26, 1.48], [6.3, 5.02, 9.02], [10.53, 0.26, 6.4], [6.72, 2.45, 10.46], [9.89, 8.96, 8.1], [1.53, 6.25, 2.52], [4.73, 9.45, 8.12], [2.06, 5.12, 7.06], [4.42, 10.26, 10.89], [1.3, 1.46, 10.87], [9.34, 7.95, 0.87], [4.55, 4.14, 1.01], [8.16, 5.12, 4.24], [4.28, 2.16, 5.41], [7.21, 2.48, 5.15], [0.99, 7.18, 8.85], [10.84, 0.82, 3.46], [9.64, 2.83, 10.14], [6.16, 7.53, 3.9], [9.91, 7.32, 3.6]], "Y": [[5.44, 1.39, 2.33], [8.98, 2.53, 2.13], [4.39, 4.88, 4.18], [3.07, 7.64, 5.65], [1.27, 4.81, 10.61], [1.7, 9.34, 1.95], [7.7, 0.49, 8.16], [7.18, 7.83, 8.95], [2.73, 10.86, 5.22], [8.06, 10.39, 4.17], [0.78, 2.53, 7.64], [4.03, 2.42, 8.93], [4.01, 7.12, 10.94], [7.66, 5.42, 0.78]]}}, "density": {"method": "The volume that VASP's r²SCAN+rVV10 gave after the learned potential's quench.", "known_error": "It was 4% from the measured density (root mean square) in 45 oxide glasses and dense films.", "g_per_cm3": 3.63}, "thermal_conductivity": {"method": "Calculated by the harmonic theory of Allen and Feldman, in r²SCAN+rVV10 without spin, by our plane-wave PAW DFT code. That relaxed the cell's atoms again at its volume, to 0.003 eV/Å, and found its force constants by perturbation theory, at 500 eV and Γ. They were interpolated to 4×4×4 wavevectors, with the long-ranged forces of the Born charges. A mode's diffusivity sums its couplings to the others by the heat flux, and we gave that sum's delta function a Gaussian's standard deviation of 1.3 meV, which is four spacings of the lower half of the modes. The modes have Bose–Einstein statistics, and the structure is frozen at every temperature. Anharmonicity, the long free paths of sound waves, any electrons' heat and a film's interfaces are left out.", "known_error": "It usually reads low, and it failed its check on films. For about 55 bulk oxide glasses at room temperature, it gave a median 0.8 of the measured value, and 0.65 to 1.1 for eight in ten. About a quarter of those were measured as diffusivities, which we multiplied by our own heat capacities. For 19 oxide and nitride films the median was 0.8 too, but that range was 0.5 to 1.6, and it predicted the changes between one laboratory's films no better than assuming none. In–Zn and In–Ga–Zn oxides read 0.45 to 0.75, and no oxide of Hf or Zr could be checked. Other temperatures are nearly unchecked, and the cold values can be much lower still, as Si₃N₄'s was at 100 K.", "at_300_k_w_per_m_k": 0.723, "along_x_y_and_z_at_300_k_w_per_m_k": [0.763, 0.8, 0.607], "by_temperature_w_per_m_k": {"100 K": 0.403, "150 K": 0.534, "200 K": 0.619, "250 K": 0.679, "300 K": 0.723, "400 K": 0.783, "500 K": 0.82, "600 K": 0.844}}, "dielectric_response": {"method": "Perturbation theory in r²SCAN+rVV10 by our DFT code, on a shifted 2×2×2 mesh, with the ions' part from the harmonic modes at Γ. One soft mode can dominate that part in a cell.", "known_error": "These weren't themselves checked against measurements. In 356 oxide cells both constants were a median 2% above those of a method in VASP, whose static constant erred by about 25% against measured oxides. That one was 1.6 to 1.8 times too high for five of nine films with much La or Zr, and only 0.4 to 0.6 of the four highest measured constants, those of Nb₂O₅, SrTa₂O₆, LaLuO₃ and a bismuth borate.", "electronic_dielectric_constant": 2.93, "static_dielectric_constant": 8.78, "mean_born_charges_e": {"Ca": 2.41, "O": -1.89, "Si": 3.15, "Y": 3.64}}, "run_times": ["r²SCAN+rVV10 relaxation, perturbation theory with a field and Allen–Feldman sums in our DFT code (101 atoms): 546 s on 16 vCPUs (AMD EPYC)."]}